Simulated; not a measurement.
{"fragment": "EtCp", "formula": "C7H9", "abbreviations": {"EtCp": "ethylcyclopentadienyl, C7H9"}, "face": "CoSi₂(110)", "about": "Part of a network of reactions for the thermal atomic layer deposition of CoSi2 on itself. The slab was cut from the crystal at rev-vdW-DF2's lattice (a = 5.349 Å), and is 7.6 Å thick, with its lowest 60% of atoms held and Co and Si outermost. In rev-vdW-DF2 its surface energy is 16% above that of the lowest face that was tried, (111), at chemical potentials midway between those of the film's equilibria with its two neighbouring solids. In rev-vdW-DF2's tests of this slab with Cl, CO and an adatom, a finer k-mesh than the energies' moved an energy of adsorption by up to 0.03 eV (1.8%), a wider cell (where the site was the same) by 0.02 eV (1.3%), and more held layers by 0.03 eV (1.8%), where the percentages are of those energies' mean size.", "method": "Plane-wave PAW DFT. rev-vdW-DF2 made the structures and vibrations, from starts that learned potentials proposed, and r²SCAN+rVV10, optB88-vdW and RPBE are single points on those structures. optB88-vdW is close kin to rev-vdW-DF2, so their agreement shows little, and RPBE has no dispersion, so it binds large fragments too weakly. A star marks what is adsorbed. Each fragment is alone in its cell on a clean face, where a film that grows is crowded and rough. Energies are electronic, with no zero-point energy unless they say so. The slab is Co30Si60, with its lowest 54 atoms held, in a cell of 1.21 nm² by 25 Å, with a dipole correction. Its k-mesh is 2×2 shifted for structures and 3×3 shifted for energies, which are extrapolated from a Gaussian smearing of 0.2 eV. Each energy had a search for lower electronic states. rev-vdW-DF2's also tested for a magnet, and the other methods have spin only where it found one. Free molecules and solids were relaxed in rev-vdW-DF2 too, in cells and meshes of their own, and each method has one cutoff for them and the slab. Atoms count as bonded within 1.22 times the sum of their covalent radii plus 0.1 Å, and hollows of different stacking aren't told apart. Wavenumbers are with the slab held still, so by the reduced mass the stretch of a bond to one of its atoms is too low, by up to about half where that atom is much the lighter.", "search": "The learned potential PET-MAD relaxed 112 starts, which were made by docking it at random sites. It then tried 96 changes to the lowest. Another learned potential relaxed 144 more starts. DFT relaxed 5 of the proposed structures.", "known_errors": ["Against 9 binding energies of H, O and small molecules on Ru, Rh and Ir, derived from measurements, the mean absolute error was 0.33 eV (29% of the mean size) in rev-vdW-DF2, 0.49 (43%) in r²SCAN+rVV10, 0.33 (29%) in optB88-vdW and 0.29 (25%) in RPBE. In rev-vdW-DF2, all of them were too strong. RPBE's error is mostly that of NH₃ and two alkanes, which it binds too weakly or not at all. In rev-vdW-DF2, 7 differences between them of over 0.2 eV (0.61 on average) were 25% off, and 100% had the right sign. So rev-vdW-DF2 missed our pass mark (0.2 eV and 25%, with differences under 50% off and 85% right in sign). Trends between faces are barely tested. No measured case had a halogen, a precursor or a large ligand, or was on Mo or a compound.", "A random 75 early fragments were searched again, about three times as hard and from another seed. In rev-vdW-DF2 that found a state over 0.1 eV lower (3% of a mean formation energy) in 6 of them, by at most 0.8 eV. The larger ones among them had had about 50 to 65 starts on PET-MAD, where later ones have 112."], "first_starts_that_became_something_else_on_PET-MAD": {"cyclo[C(CH2CH3)CCHCHCH]* + H*": 2, "cyclo[C(CH2CH3)CHCCHCH]* + H*": 2}, "formation_energy_eV": {"reaction": "7 CH4(g) → (EtCp)* + 9.5 H2(g)", "rev-vdW-DF2": 6.04, "r²SCAN+rVV10": 6.73, "optB88-vdW": 6.07, "RPBE": 8.15, "range": "2.11 eV, 31% of their mean size (0.69 eV without RPBE)", "signs": "agree"}, "in_rev-vdW-DF2": {"bonded": "C to 1 Co and 1 Si (×2); C to 1 Co", "bonds_to_the_slab_Å": {"C11–Si(s)": [2.12], "C11–Co(s)": [2.35], "C13–Si(s)": [2.13], "C13–Co(s)": [2.31], "C15–Co(s)": [2.29]}, "own_bonds_Å": {"C1–C5": 1.53, "C5–C8": 1.5, "C8–C9": 1.41, "C9–C11": 1.45, "C11–C13": 1.51, "C8–C15": 1.42, "C13–C15": 1.45}, "bader_charge_e": -0.58, "bader_charges_e": {"C1": 0.03, "C5": 0.05, "C8": -0.02, "C9": -0.11, "C11": -0.36, "C13": -0.34, "C15": -0.12}, "work_function_eV": {"clean": 5.09, "with_it": 4.36}, "d_band_centre_of_the_bonded_atoms_when_clean_eV": -1.17, "largest_move_of_a_slab_atom_Å": 0.22, "wavenumbers_cm-1": "53 68 94 109 140 190 223 250 256 316 418 561 566 606 714 725 769 772 819 845 886 901 976 987 1034 1048 1057 1166 1201 1228 1244 1290 1298 1354 1368 1404 1447 1449 1457 2892 2923 2940 2999 3015 3061 3067 3107 3119", "poses_and_their_eV_above_it_on_the_structures_mesh": [["C to 1 Co and 1 Si (×2); C to 1 Co", 0.0], ["C to 1 Co; C to 1 Co and 1 Si (×2)", 0.0], ["C to 1 Co (×2); C to 1 Si", 0.02], ["C to 1 Co (×2); C to 1 Co and 1 Si (×2); C to 1 Si", 0.06]], "structure_Å": "C1 0.00 0.00 3.70; H2 -0.33 0.49 2.77; H3 0.39 0.78 4.38; H4 -0.89 -0.45 4.18; C5 1.05 -1.07 3.42; H6 1.34 -1.58 4.35; H7 0.61 -1.86 2.78; C8 2.29 -0.57 2.74; C9 2.58 0.76 2.39; H10 2.00 1.63 2.70; C11 3.90 0.84 1.79; H12 4.58 1.67 1.95; C13 4.42 -0.58 1.77; H14 5.49 -0.78 1.90; C15 3.38 -1.40 2.35; H16 3.52 -2.42 2.70; Co(s) 2.37 1.51 0.14; Si(s) 4.12 0.15 -0.20; Co(s) 3.62 -2.01 0.15"}, "run_times": ["a search for a fragment's poses with the learned potential PET-MAD (106 atoms): 738 s on 16 vCPUs (AMD EPYC).", "relaxations with a learned potential, and not DFT (106 atoms): 28 s on one shared H100.", "rev-vdW-DF2 relaxation of a slab, 6 runs (90 to 106 atoms): 25 to 358 s each on 16 vCPUs (AMD EPYC, Intel Xeon).", "rev-vdW-DF2 single point on a slab, with a search for lower electronic states, 4 runs (90 to 106 atoms): 59 to 545 s each on 16 vCPUs (AMD EPYC, Intel Xeon).", "r²SCAN+rVV10 single point on a slab, with a search for lower electronic states, 2 runs (90 to 106 atoms): 132 to 529 s each on 16 vCPUs (AMD EPYC, Intel Xeon).", "optB88-vdW single point on a slab, with a search for lower electronic states, 2 runs (90 to 106 atoms): 77 to 154 s each on 16 vCPUs (AMD EPYC, Intel Xeon).", "RPBE single point on a slab, with a search for lower electronic states, 2 runs (90 to 106 atoms): 38 to 97 s each on 16 vCPUs (AMD EPYC, Intel Xeon).", "rev-vdW-DF2 force constants of an adsorbate by finite differences in the DFT code, 3 runs (106 atoms): 655 to 954 s each on 16 vCPUs (AMD EPYC, Intel Xeon)."]}